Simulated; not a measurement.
{"property": "adsorption energy", "adsorbate": "CF2", "adsorbate_name": "difluorocarbene", "adsorbate_formula": "CF2", "surface": "bare TaC(100)", "series": ["Adsorption of CF2 on the bare (100) faces of cubic nitrides and carbides, changing the compound"], "definition": "The energy of the slab with one adsorbate, less those of the relaxed clean slab and the free adsorbate, so that a negative one means binding. It has no zero-point, thermal or spin–orbit term.", "method": "Plane-wave PAW DFT, with a dipole correction and Gaussian smearing of 0.2 eV, extrapolated to none. r²SCAN+rVV10 relaxed the slabs at a cutoff of 570 eV with a shifted 3×3 mesh, and their energies are single points with a shifted 4×4 mesh. rev-vdW-DF2 and vdW-DF2 each relaxed the lowest structure and its references again, with no search of its own (so a looser form may be lower in it) and with the slab scaled to its own lattice, at 510 eV (570 for vdW-DF2). The free adsorbate is in a box, at Γ with 0.01 eV of smearing. The DFT code's cutoffs are the middle of a smooth edge, and its single points have its search for lower electronic states. The slab's runs have no spin.", "slab": "The slab was cut from the bulk crystal, with 4 atomic layers. The lowest 2 are held at the bulk's places. Its cell has 52 Ta and 52 C, and one adsorbate on one side, which is 0.78 per nm².", "search": "The learned potential PET-MAD with D3 and another learned potential proposed poses from 208 starts and 24 further moves. DFT took a few steps in 9 trials, and went on to relax 4. The search was for the whole molecule, and didn't look for its reactions, whose products may lie much lower. Starts were put in contact, so a barrier may lie between the gas and a structure here.", "known_errors": "Against 5 measured energies of small molecules on RuO₂, IrO₂ and TiN, r²SCAN+rVV10 failed our check. It missed them by 0.47 eV on average (41% of their mean), mostly binding too strongly. The other methods' errors in the energies were 31% in rev-vdW-DF2, 17% in vdW-DF2 and 36% in RPBE. None of those adsorbates had F. Against the RPA on its own structures, on Cu, Ru, Mo and TiN, r²SCAN+rVV10 bound molecules more strongly by 0.42 eV on average (44%, in 38 cases), and atoms and radicals by 0.45 eV (12%, in 17). rev-vdW-DF2 did so by 21% and 13%. In 70 random cases, two searches that were at least as thorough as this one differed by over 0.05 eV in five (by up to 1.2 eV, or about 50%), and in a sixth only one of them found a minimum with the molecule whole. So a lower structure is missed in a few per cent or more. In 25 cases, 1.3 to 2 times the area moved the energy by 0.02 eV on average (1%), and 0.19 at most. On ten metallic faces two more held layers moved CO's and O's energies by 0.06 eV on average (2%), and by 0.13 at most.", "adsorption_energy_eV": {"r²SCAN+rVV10": -2.0, "rev-vdW-DF2": -1.87, "vdW-DF2": -1.7}, "agreement": "The 3 functionals agree on the sign. They span 0.30 eV, or 15% of r²SCAN+rVV10's value.", "lower_product_from_another_start": {"about": "So in r²SCAN+rVV10 the whole adsorbate is at best metastable. The barrier to this wasn't calculated and may be high, and other products may lie lower.", "binding": "It is split into CF (bonded to the surface's C and Ta) and F (bonded to the surface's Ta). Within the adsorbate 1 C–F bond opened.", "energy_from_the_same_zero_eV": {"r²SCAN+rVV10": -4.05, "rev-vdW-DF2": -3.75, "vdW-DF2": -3.78}}, "in_r²SCAN+rVV10": {"geometry": {"about": "A bond here is a distance within 0.4 Å of the sum of two covalent radii, or 0.3 Å with H.", "binding": "Its C is bonded to 1 Ta of the surface.", "bonds_to_the_surface": {"adsorbate C (which had bonds to 2 F) to surface Ta (which had 5 C among its neighbours)": {"ang": [2.14], "bond_index_ICOBI": [0.85]}}, "height_of_its_lowest_C_over_the_outermost_C_and_Ta_ang": 2.22, "its_most_changed_bonds_free_and_adsorbed_ang": {"C–F": [[1.305, 1.326], [1.305, 1.326]]}, "angles_free_and_adsorbed_deg": {"at its bonded C": [[104.5], [106.1]]}, "largest_move_in_the_slab_but_for_H_ang": {"Ta": 0.18}, "shortest_distance_to_its_periodic_images_ang": 9.66}, "parts_of_the_energy_eV": {"straining_the_slab": 0.39, "straining_the_adsorbate": 0.03, "joining_the_two_in_those_shapes": -2.42}, "rVV10's_term_within_the_whole_eV": -0.17, "bader_charges_e": {"net_on_the_adsorbate's_atoms": -0.44, "at_its_closest_bonds_before_and_after": {"adsorbate C (which had bonds to 2 F)": [1.37, 0.93], "surface Ta (which had 5 C among its neighbours)": [1.98, 2.03]}}, "dipole_of_the_free_adsorbate_debye": 0.68, "work_function_clean_and_covered_eV": [3.62, 3.84], "d_band_centre_of_the_clean_site_from_the_fermi_level_eV": {"Ta": 0.38}, "vibrations": {"about": "Harmonic and unscaled. The slab is fixed. Modes against the surface are rough, and those under 100 cm⁻¹ aren't listed.", "free_per_cm": [1214, 1086, 669], "adsorbed_per_cm": [1150, 1090, 638, 476, 251, 235], "change_of_zero_point_energy_on_adsorption_eV": 0.06}, "structure": {"about": "In Å, from the slab's nearest atom, with z along the outward normal.", "cell_ang": [[11.354, 0.0, 0.0], [0.0, 11.354, 0.0], [0.0, 0.0, 24.0]], "adsorbate": ["C 0.01 -0.01 2.14", "F 0.61 0.87 2.93", "F -0.57 -0.89 2.94"], "nearest_atoms_of_the_slab": ["Ta 0.00 0.00 0.00", "C 2.21 0.45 -0.01", "C 0.43 -2.21 -0.01", "C -0.43 2.21 -0.01", "C -2.21 -0.45 -0.01", "Ta 1.76 2.63 -0.17", "Ta -1.76 -2.63 -0.17", "Ta 2.63 -1.76 -0.17", "Ta -2.63 1.76 -0.17", "C 0.00 0.00 -2.29"]}}, "as_the_other_functionals_relaxed_it": {"rev-vdW-DF2": {"lattice_longer_by_percent": 0.2, "bond_from_its_C_to_Ta_ang": 2.15}, "vdW-DF2": {"lattice_longer_by_percent": 2.3, "bond_from_its_C_to_Ta_ang": 2.16}}, "orbital_levels_from_the_vacuum_eV": {"about": "An empty level within 1.2 eV of the vacuum is left out.", "r²SCAN+rVV10": {"free_adsorbate": {"highest_filled": -7.59, "lowest_empty": -3.33}}}, "runs_below": "They are those on the slab with its adsorbate, and any that ran out of memory. The references' had like inputs, and are left out with their warnings. The first steps were stopped after six on purpose, which the DFT code can call a failure.", "run_times": ["run in the DFT code that needed more memory, 11 runs: 298 to 1,520 s each on 8 vCPUs (AMD EPYC, Intel Xeon).", "relaxations with a learned potential, and not DFT (107 atoms): 30 s on one shared H100.", "search for poses with the learned potential PET-MAD-S 1.6.0 and D3 (107 atoms): 987 s on 16 vCPUs (AMD EPYC).", "r²SCAN+rVV10 first steps from several poses in the DFT code, 3 runs (107 atoms): 676 to 1,612 s each on 16 vCPUs (AMD EPYC, Intel Xeon).", "r²SCAN+rVV10 relaxation, 2 runs (107 atoms): 610 to 685 s each on 16 vCPUs (AMD EPYC).", "r²SCAN+rVV10 forces at displaced structures, for vibrations, in the DFT code (107 atoms): 2,792 s on 16 vCPUs (Intel Xeon).", "run in the DFT code that needed more memory, 2 runs: 706 to 2,408 s each on 16 vCPUs (AMD EPYC, Intel Xeon).", "r²SCAN+rVV10 single point (107 atoms): 1,083 s on 32 vCPUs (Intel Xeon).", "r²SCAN+rVV10 single point (107 atoms): 417 s on 16 vCPUs (AMD EPYC).", "rev-vdW-DF2 relaxation, 2 runs (107 atoms): 467 to 682 s each on 8 vCPUs (Intel Xeon).", "rev-vdW-DF2 single point, 2 runs (107 atoms): 241 to 258 s each on 16 vCPUs (Intel Xeon).", "vdW-DF2 relaxation, 2 runs (107 atoms): 376 to 387 s each on 16 vCPUs (Intel Xeon).", "vdW-DF2 single point, 2 runs (107 atoms): 427 to 445 s each on 16 vCPUs (Intel Xeon)."]}